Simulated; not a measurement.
{"formula": "Nb2AuSn", "space_group": "P4/mmm", "property": "plasma frequency and Fermi velocity", "method": {"name": "r²SCAN", "program": "The DFT code and BoltzTraP2 26.3.1", "known_error": "In our tests on 28 metals, its plasma frequencies missed the measured ones by 13% in the median and were mostly too high, most of all in the magnets Fe and FeSn, at 1.7 and 2.6 times the measured."}, "notes": ["BoltzTraP2 interpolated the bands from 1611 irreducible k-points. The sums over the Fermi surface are at 300 K, without spin–orbit coupling. The plasma frequency is Drude's, unscreened. All electrons are taken to have one mean free path λ, which isn't calculated. Correlations that make electrons heavier are left out."], "caution": "The crystal's structure or ground state is in some doubt; see the notes after the results.", "structure": {"cell": {"a": 4.06, "c": 4.459}, "sites": [["Nb", "2e", 0, 0.5, 0.5], ["Au", "1a", 0, 0, 0], ["Sn", "1c", 0.5, 0.5, 0]], "relaxed_in": "r²SCAN", "starting_structure": "a calculated one from the Alexandria database"}, "values": {"plasma_frequency_eV": 4.49, "rms_fermi_velocity_1e5_m_per_s": 5.71, "resistivity_times_mean_free_path_1e-16_ohm_m2": 15.9, "lowest_plasma_frequency_eV": 3.49, "highest_plasma_frequency_eV": 4.92, "resistivity_times_mean_free_path_along_best_axis_1e-16_ohm_m2": 14.2, "resistivity_times_mean_free_path_along_worst_axis_1e-16_ohm_m2": 20.8}, "ground_state": {"method": "r²SCAN", "program": "dft", "energy_above_hull_meV_per_atom": 33, "magnetic_order": "none"}, "notes_on_the_results": {"notes": ["The plasma frequency is 4.92 eV in the ab plane and 3.49 along c, with a root mean square of 4.49. On their own k-mesh, these sums have 0.43 states per eV and atom at the Fermi level.", "The resistivity times λ is 14.2 × 10⁻¹⁶ Ω m² in the ab plane and 20.8 along c, with a harmonic mean of 15.9.", "The remaining notes are on the crystal's structure and ground state.", "The crystal lies 33 meV per atom above another structure of this formula, one from Alexandria in space group I4/mmm."]}, "run_times": {"this_property": ["r²SCAN single point with band energies, 6 runs (4 atoms, 588 k-points): from 4 s (bands at 100 k-points) to 21 s (bands at 612 k-points) on 4 vCPUs, summing to 86 s.", "r²SCAN single point with band energies (4 atoms, 588 k-points, bands at 1,611 k-points): 11 s on 16 vCPUs (Intel Xeon).", "BoltzTraP2, band interpolation and Boltzmann transport, 4 runs (4 atoms, 5 bands): from 9 s (100 irreducible k-points) to 26 s (1,611 irreducible k-points) on 4 vCPUs (AMD EPYC), summing to 55 s.", "Together these used 12 vCPU-minutes."]}}